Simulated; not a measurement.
{"formula": "ThNiSi", "space_group": "I4_1md", "property": "electron–phonon coupling and superconductivity", "method": {"name": "Harmonic phonons and their coupling to the electrons by linear response in PBEsol, with spin–orbit coupling, and then the isotropic Eliashberg equations, with an assumed μ* of 0.13, the conventional value (arXiv:cond-mat/9604124), which we take at the phonons' root mean square energy", "program": "dft", "known_error": "In our tests on 11 heavy superconductors it gave 0.4 to 3.4 times the measured transition temperatures, and typically 0.8 times."}, "notes": ["The mesh of phonons stands for a supercell 11 Å wide. The electrons' smearing of 0.4 eV, with which the phonons were calculated, can hide a weak charge-density wave. For the sums over the Fermi surface, the phonons and their coupling were interpolated onto a much denser mesh.", "Spin fluctuations are left out, and if they are strong here they would lower the transition, or remove it.", "In our test, V and two compounds of Ni got three to five times their measured transitions, and other crystals that are rich in V, Cr or Ni may too.", "Our own script gets the gap at 0 K, which is Δ and not 2Δ, from the isotropic transition by Mitrović's fit, the coherence length from that gap, and the penetration depth from λ and the plasma energy, as means over directions for a crystal without defects.", "It's in PBEsol since we don't run r²SCAN's linear response with spin–orbit coupling."], "caution": "Some of these results are doubtful; see the notes after them.", "structure": {"cell": {"a": 4.085, "c": 13.956}, "sites": [["Th", "4a", 0, 0, 0], ["Ni", "4a", 0, 0, 0.4104], ["Si", "4a", 0, 0, 0.5801]], "relaxed_in": "r²SCAN", "starting_structure": "a calculated one from the Materials Project"}, "values": {"electron_phonon_coupling_lambda": 0.64, "lambda_by_the_element_that_moves": {"Th": 0.34, "Ni": 0.18, "Si": 0.12}, "three_lowest_branches_share_of_lambda_percent": 31, "most_strongly_coupled_share_of_the_zone_that_gives_half_of_lambda_percent": 43, "superconducting_temperature_K": 2.6, "superconducting_temperature_at_other_mu_star_K": {"0.10": 3.7, "0.16": 1.7}, "superconducting_temperature_anisotropic_K": 2.7, "superconducting_temperature_by_mcmillans_formula_K": 3.0, "superconducting_temperature_by_allen_and_dynes_formula_K": 3.0, "superconducting_gap_meV": 0.4, "gap_spread_percent": 18, "london_penetration_depth_nm": 88, "coherence_length_nm": 80, "sommerfeld_coefficient_with_phonon_enhancement_mJ_per_K2_per_mol_of_formula_units": 11, "states_of_both_spins_at_fermi_level_per_eV_per_atom": 0.95, "plasma_energy_eV": 2.9, "root_mean_square_fermi_speed_1e6_m_per_s": 0.25, "coupling_weighted_logarithmic_mean_phonon_energy_meV": 13, "coupling_weighted_root_mean_square_phonon_energy_meV": 18, "lambda_times_mean_square_phonon_energy_meV2": 210, "phonon_energy_below_which_half_of_lambda_lies_meV": 11, "highest_phonon_energy_meV": 46}, "ground_state": {"method": "r²SCAN", "program": "dft", "energy_above_hull_meV_per_atom": 0, "magnetic_order": "none"}, "notes_on_the_results": {"notes": ["The values aren't for the structure given, but for the one to which it relaxes again in PBEsol without spin–orbit coupling, where its volume is 2.8% smaller.", "The density of states is averaged over much less than 0.1 eV, and a mean over that range differs from it.", "The anisotropic transition temperature is from equations that let the gap vary over the Fermi surface, and follow the density of states away from the Fermi level. At a quarter of that temperature, the middle 90% of the states at the Fermi level have gaps of 0.38 to 0.46 meV, a spread of 18% of their mean.", "With an eighth of the points on the mesh for the Fermi surface, λ comes out within 1%, and the transition within 0.1 K. The full mesh's density of states is within 3% of the converged one. The phonons' own mesh wasn't refined. The phonons were calculated directly at none of the wavevectors that would double the primitive cell, so an instability there could be missed."]}, "run_times": {"this_property": ["PBEsol single point, 2 runs (6 atoms): 8 s (72 k-points) and 16 s (800 k-points) on 4 vCPUs (Intel Xeon).", "PBEsol relaxation (6 atoms, 400 k-points, 5 steps): 24 s on 4 vCPUs (Intel Xeon).", "PBEsol+SOC DFPT electron–phonon coupling with its ground state, Boltzmann resistivity and Eliashberg equations (6 atoms, 243 k-points, 9-point q-mesh, 4,608-point fine k- and q-mesh): 71 min on 60 vCPUs (Intel Xeon).", "Together these used 71 vCPU-hours."]}}